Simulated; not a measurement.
{"step": "MoO(CH2CHCH2)* → MoO* + CH2CHCH2*", "covered_by": "O*, 12 in the cell, or 10.7 a nm²", "face": "Mo(110)", "about": "Part of a network of reactions for the thermal atomic layer deposition of Mo on itself. The slab was cut from the crystal at rev-vdW-DF2's lattice (a = 3.149 Å), and is 6.7 Å thick, with its lowest 50% of atoms held. In rev-vdW-DF2's tests of this slab with Cl, CO and an adatom, a finer k-mesh than the energies' moved an energy of adsorption by up to 0.03 eV (1.5%), a wider cell (where the site was the same) by 0.02 eV (0.8%), and more held layers by 0.02 eV (0.9%), where the percentages are of those energies' mean size. ", "method": "Plane-wave PAW DFT in our DFT code. rev-vdW-DF2 made the structures and vibrations, from starts that learned potentials proposed, and r²SCAN+rVV10, optB88-vdW and RPBE are single points on those structures. optB88-vdW is close kin to rev-vdW-DF2, so their agreement shows little. RPBE has no dispersion, so it binds large fragments too weakly, to the slab and to each other. A star marks what is adsorbed. Energies are electronic, with no zero-point energy unless they say so. PET-MAD ran with D3 dispersion. The slab is Mo64, with its lowest 32 atoms held, in a cell of 1.12 nm² by 25 Å, with a dipole correction. Its k-mesh is 2×2 shifted for structures and 3×3 for energies, which are extrapolated from a Gaussian smearing of 0.2 eV. Each energy had a search for lower electronic states. rev-vdW-DF2's also tested for a magnet, and the other methods have spin only where it found one. In a bond or a structure the slab's atoms are marked (s) and the layer's (l), and z is from the slab's highest atom under the layer alone. Atoms count as bonded within 1.22 times the sum of their covalent radii plus 0.1 Å, and hollows of different stacking aren't told apart. Wavenumbers are with the slab held still, so by the reduced mass the stretch of a bond to one of its atoms is too low, by up to about half where that atom is much the lighter. The layer is held still too, so the stretch of a heavy atom's bond to one of its light atoms can be several times too low. The layer's copies are spectators, and whatever the equation names is added to them. Every structure has that same count, which stay whole on the slab but are arranged anew, and its energy is taken against the layer alone, as its own search arranged it, which needn't be the lowest way. What is added can squeeze the spectators into the rest of a small cell, which can cost more than on a wide face at this coverage. Only a metal atom that is added, bare or in a complex, may bond to spectators, and not if one of its ligands is their like. Any other bond to one counts as another species, and so as another step. Whether such a layer would form, or last at a process's temperature, isn't tested here. Each reactant and product is at its lowest found, in a cell of its own with the whole layer.", "the_layer_alone_in_rev-vdW-DF2": {"copies_by_their_bonds": {"O to 3 Mo": 11, "O to 4 Mo": 1}}, "search": "The learned potential PET-MAD began 64 scans, tried tops in 64 further arrangements of the spectators, and refined the lowest.", "known_errors": ["Against 15 barriers of small molecules on Ru, Rh, Ir and NiAl, derived from measurements (three are those of functionals that match molecular beams, one of them RPBE), the mean absolute error was 0.41 eV (46% of the mean size) in rev-vdW-DF2, 0.50 (55%) in r²SCAN+rVV10, 0.35 (39%) in optB88-vdW and 0.16 (18%) in RPBE. On average rev-vdW-DF2 put the 7 from the gas 0.56 eV (77%) too low, the 5 splittings on the surface 0.29 eV (31%) too low and the 3 recombinations 0.28 eV (22%) too high. In rev-vdW-DF2, 29 differences between them of over 0.2 eV (0.87 on average) were 58% off, and 86% had the right sign. So rev-vdW-DF2 missed our pass mark (0.2 eV and 25%, with differences under 50% off and 85% right in sign). RPBE met it. Trends between faces are barely tested. No measured case had a halogen, a precursor or a large ligand, or was on Mo or a silicide.", "In all 26 whole reactions that were checked against tabulated enthalpies (of metal halides, carbonyls and RuO₄), all four methods put the way from the gaseous precursor to the film too far uphill, by a mean 1.6 to 1.9 eV a molecule (47% to 57% of the mean size). Their spread doesn't show this error, and how it's shared among the steps is unknown.", "That check is of clean faces. Among spectators only two values were checked, water's binding among O on Ru and CO's barrier to burning among O on Rh (with 0.44 of a layer, against the measured 0.5), and the mean absolute error was 0.18 eV (20% of the mean size) in rev-vdW-DF2, 0.33 (37%) in r²SCAN+rVV10, 0.18 (21%) in optB88-vdW and 0.27 (30%) in RPBE. These are too few for a pass.", "A lower arrangement may exist. A fragment that is no step's reactant has seldom had such a start.", "Of 161 random states and tops on covered faces, a search twice as long from another seed found one lower by over 0.1 eV for 29 (18%), by 1.12 eV at most, and only a higher one for 25. It found one for 1 of the 2 that had none.", "In 14 random cases with no spin in the narrower cells, VASP's r²SCAN+rVV10 gave the saddles' heights over their two ends within 0.008 eV of this program's on average (1.0% of their mean size), and 0.04 eV at worst."], "outcome": "Its barrier is unknown, which doesn't show that the step is slow. DFT converged no saddle on the lowest proposed path, and gave no sound estimate of its top.", "reaction_energy_eV": {"covered": {"rev-vdW-DF2": 0.35, "r²SCAN+rVV10": 0.39, "optB88-vdW": 0.52, "RPBE": 0.81, "range": "0.46 eV, 89% of their mean size (0.17 eV without RPBE)", "signs": "agree"}, "clean": {"rev-vdW-DF2": 0.42, "r²SCAN+rVV10": 0.42, "optB88-vdW": 0.45, "RPBE": 0.53}}, "notes": ["On the clean face's lowest proposed path DFT found no saddle, as it only falls towards the products, so there is no top to compare."], "notes_on_the_results": {"doubts": ["In rev-vdW-DF2 3 of 5 starts of MoO* didn't stay as they were. The lowest of those bonded to a spectator, or changed or pushed off one, 0.10 eV above the given state."]}, "run_times": ["a search for a fragment's layers with the learned potential PET-MAD (89 atoms): 1,288 s on 16 vCPUs (AMD EPYC).", "anneals by molecular dynamics, and relaxations with a learned potential, and not DFT (76 atoms): 125 s on one shared H100.", "relaxations with a learned potential, and not DFT (76 atoms): 2 s on one shared H100.", "rev-vdW-DF2 relaxation of a slab in our DFT code, 4 runs (76 atoms): 40 to 62 s each on 16 vCPUs (AMD EPYC).", "rev-vdW-DF2 single point on a slab in our DFT code, with a search for lower electronic states, 3 runs (76 atoms): 20 to 328 s each on 16 vCPUs (AMD EPYC).", "a search for a fragment's poses with the learned potential PET-MAD (74 atoms): 667 s on 16 vCPUs (AMD EPYC).", "a search for a step's saddles with the learned potential PET-MAD, 2 runs (74 to 86 atoms): 697 to 1,460 s each on 16 vCPUs (AMD EPYC, Intel Xeon).", "a search for a fragment's poses among spectators with the learned potential PET-MAD (86 atoms): 584 s on 16 vCPUs (Intel Xeon).", "rev-vdW-DF2 search for a saddle and its ends in our DFT code, with the learned potential PET-MAD choosing the steps (86 atoms): 1,832 s on 16 vCPUs (AMD EPYC).", "r²SCAN+rVV10 single point on a slab in our DFT code, with a search for lower electronic states (76 atoms): 150 s on 16 vCPUs (AMD EPYC).", "optB88-vdW single point on a slab in our DFT code, with a search for lower electronic states (76 atoms): 68 s on 16 vCPUs (AMD EPYC).", "RPBE single point on a slab in our DFT code, with a search for lower electronic states (76 atoms): 35 s on 16 vCPUs (AMD EPYC).", "rev-vdW-DF2 relaxation of a held top in our DFT code, with the learned potential PET-MAD choosing the steps (86 atoms): 450 s on 16 vCPUs (AMD EPYC)."]}